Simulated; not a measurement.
{"formula": "La4Bi3", "space_group": "I-43d", "property": "surface energy and work function", "of": {"face": "(2 1 1)", "terminations": ["La, with La at 0.57 Å and Bi at 1.07 Å beneath it as cut", "La, with Bi at 1.14 Å beneath it as cut"]}, "method": {"name": "r²SCAN+rVV10 on a slab", "program": "dft", "known_error": "In our r²SCAN tests on four faces of Fe and Ni, work functions were 0.25 to 1.0 eV too low, and Fe's mean surface energy matched measurement; other magnets' are untested."}, "notes": ["Those differ slightly, which adds to the error of any difference between the runs, and can by itself fail a check.", "The slab was started in the crystal's magnetic order, and no other was tried at the face.", "The surface stress is rough: in our test on one face of a metal, it went from 0.8 to 1.9 N/m with the mesh and the thickness.", "The cut breaks 16.8 La–Bi (3.28 to 3.55 Å) and 8.4 La–La (3.80 Å) bonds per nm², for the two new faces together.", "The slab's two sides differ, so its energy and stress are their means, and any pair of numbers is in the order of the terminations.", "The slab is bare and stoichiometric. A learned potential (PET-OMat) chose its cut and starting positions, from which r²SCAN+rVV10 relaxed it, with its middle held. A reconstruction may have been missed, and no other thickness was tried.", "The values leave out spin–orbit coupling."], "caution": "The crystal's structure or ground state is in some doubt; see the notes after the results.", "structure": {"cell": {"a": 9.86}, "sites": [["La", "16c", 0.0707, 0.0707, 0.0707], ["Bi", "12a", 0.375, 0, 0.25]], "relaxed_in": "r²SCAN+rVV10", "starting_structure": "a calculated one from the Materials Project", "slab": {"atoms": 42, "thickness_A": 12.1, "surface_cell": {"a": 8.54, "b": 13.94, "gamma": 90.0}}}, "values": {"mean_surface_energy_J_per_m2": 0.94, "work_function_eV": [2.5, 2.27], "mean_tensile_surface_stress_averaged_over_directions_N_per_m": 0.4, "outer_atoms_move_out_from_slab_middle_A": [{"La": -0.26}, {"La": -0.33}]}, "ground_state": {"method": "r²SCAN+rVV10", "program": "dft", "energy_above_hull_meV_per_atom": 16, "magnetic_order": "ferromagnetic"}, "notes_on_the_results": {"notes": ["Another cut of this face gives 0.95 J/m², as the mean of its two sides.", "The remaining notes are on the crystal's structure and ground state.", "DFT often gives a metal weak moments that the real one lacks, so this one's may not be real."]}, "run_times": {"this_property": ["The learned potential PET-OMat, first guess at the structure, which DFT may not use (14 atoms): 7 s on 4 vCPUs (Intel Xeon).", "The learned potential PET-OMat, screening and relaxations of candidate slabs, 3 runs (at most 96 atoms): from 64 s (1 face) to 1.7 min (8 faces) on 16 vCPUs, summing to 4.2 min.", "r²SCAN+rVV10 relaxation in a fixed cell, 4 runs (spin-polarised, cell with vacuum): from 5.2 min (28 atoms, 25 k-points, 6 steps) to 12 min (42 atoms, 15 k-points, 5 steps) on 16 vCPUs (AMD EPYC), summing to 33 min.", "r²SCAN+rVV10 relaxation in a fixed cell (56 atoms, 15 k-points, spin-polarised, cell with vacuum, 5 steps): 23 min on 32 vCPUs (AMD EPYC).", "r²SCAN+rVV10 relaxation in a fixed cell (42 atoms, 16 k-points, spin-polarised, cell with vacuum, 7 steps): 16 s on one H100 GPU.", "r²SCAN+rVV10 single point, 4 runs (spin-polarised): from 8.9 min (14 atoms, 476 k-points) to 72 min (28 atoms, 49 k-points, cell with vacuum) on 16 vCPUs (AMD EPYC), summing to 3.1 h.", "r²SCAN+rVV10 single point (28 atoms, 238 k-points, spin-polarised): 26 min on 32 vCPUs (AMD EPYC).", "r²SCAN+rVV10 single point, 5 runs (spin-polarised): from 10 s (14 atoms, 504 k-points) to 41 s (84 atoms, 18 k-points, cell with vacuum) on one H100 GPU, summing to 99 s.", "r²SCAN+rVV10 single point, 2 runs (spin-polarised, cell with vacuum): 6.4 min (42 atoms, 36 k-points) and 19 min (84 atoms, 14 k-points) on 32 vCPUs (AMD EPYC).", "r²SCAN+rVV10 single point (14 atoms, 490 k-points, spin-polarised): 6.8 min on 16 vCPUs (AMD EPYC).", "r²SCAN+rVV10 relaxation in a fixed cell, 2 runs (84 atoms, spin-polarised, cell with vacuum, 4 steps): 5.0 h (8 k-points) and 8.1 h (10 k-points) on 32 vCPUs.", "r²SCAN+rVV10 single point (28 atoms, 238 k-points, spin-polarised): 5.0 min on 32 vCPUs (AMD EPYC).", "r²SCAN+rVV10 single point, with its SCF unconverged (56 atoms, 28 k-points, spin-polarised, cell with vacuum): 4.0 h on 32 vCPUs (AMD EPYC).", "r²SCAN+rVV10 single point, out of memory (56 atoms, 28 k-points, spin-polarised, cell with vacuum): 7 s on 32 vCPUs (AMD EPYC).", "r²SCAN+rVV10 single point, unfinished (56 atoms, 28 k-points, spin-polarised, cell with vacuum): 5.0 h on 32 vCPUs (AMD EPYC).", "Together these used 809 vCPU-hours and 1.9 min of an H100.", "These runs were for 8 cuts of its faces together."]}}